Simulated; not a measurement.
{"formula": "Ba3SrYb2Re2O12", "space_group": "Cm", "property": "plasma frequency and Fermi velocity", "method": {"name": "r²SCAN", "program": "The DFT code and BoltzTraP2 26.3.1", "known_error": "In our tests on 28 metals, its plasma frequencies missed the measured ones by 13% in the median and were mostly too high, most of all in the magnets Fe and FeSn, at 1.7 and 2.6 times the measured."}, "notes": ["BoltzTraP2 interpolated the bands from 554 irreducible k-points. The sums over the Fermi surface are at 300 K, without spin–orbit coupling. The plasma frequency is Drude's, unscreened. All electrons are taken to have one mean free path λ, which isn't calculated. Correlations that make electrons heavier are left out.", "These are the figures of the magnetic order that is given, and can change much with that order.", "The remaining notes are on the crystal's structure and ground state.", "r²SCAN binds trivalent Yb too weakly, by about 0.6 eV for each Yb atom beyond its usual error, and divalent YbCl₂ by 0.4, in our tests against measurement. It also puts Yb's filled 4f levels too high, which narrows the gap of a compound of divalent Yb or closes it.", "The magnetic orders were compared without spin–orbit coupling, which is strong on Re, and can change which is lowest.", "r²SCAN can give a metal moments that are too large, or that the real one lacks, and can choose the wrong order."], "caution": "The crystal's structure or ground state is in some doubt; see the notes after the results.", "values": {"plasma_frequency_eV": 1.06, "rms_fermi_velocity_1e5_m_per_s": 1.14, "resistivity_times_mean_free_path_1e-16_ohm_m2": 54.6, "lowest_plasma_frequency_eV": 1.02, "highest_plasma_frequency_eV": 1.09, "resistivity_times_mean_free_path_along_best_axis_1e-16_ohm_m2": 51.3, "resistivity_times_mean_free_path_along_worst_axis_1e-16_ohm_m2": 61.3, "spin_polarisation_of_current_percent": 100}, "structure": {"cell": {"a": 10.173, "b": 5.876, "c": 10.17, "beta": 109.35}, "sites": [["Ba", "2a", 0, 0, 0], ["Ba", "2a", 0.2498, 0, 0.7468], ["Ba", "2a", 0.4998, 0, 0.4973], ["Sr", "2a", 0.7486, 0, 0.2493], ["Yb", "2a", 0.1246, 0, 0.3723], ["Yb", "2a", 0.6253, 0, 0.8747], ["Re", "2a", 0.3757, 0, 0.1244], ["Re", "2a", 0.8745, 0, 0.6222], ["O", "2a", 0.2727, 0, 0.2546], ["O", "2a", 0.4782, 0, 0.9937], ["O", "2a", 0.7681, 0, 0.7506], ["O", "2a", 0.9749, 0, 0.4877], ["O", "4b", 0.0021, 0.2678, 0.2339], ["O", "4b", 0.2518, 0.2382, 0.0182], ["O", "4b", 0.253, 0.2652, 0.5107], ["O", "4b", 0.4981, 0.2664, 0.7334]], "relaxed_in": "r²SCAN", "starting_structure": "a calculated one from the Alexandria database"}, "ground_state": {"method": "r²SCAN", "program": "dft", "energy_above_hull_meV_per_atom": 8, "magnetic_order": "ferrimagnetic", "kind_of_order_is_decided_in_this_method": false}, "notes_on_the_results": {"notes": ["The plasma frequency is 1.09 eV at 5° from the normal to the bc plane, 1.05 along b and 1.02 at 5° from c, with a root mean square of 1.06.", "The resistivity times λ is 51.3 × 10⁻¹⁶ Ω m² at 13° from the normal to the bc plane, 52.4 along b and 61.3 at 13° from c, with a harmonic mean of 54.6.", "The mean plasma frequency is 1.06 eV for the majority spin and 0.00 eV for the minority spin, which add in squares. In these sums the two spins have 0.47 and 0.00 states per eV and atom. With one relaxation time, the current's spin polarisation is 100%, in favour of the majority spin.", "The remaining notes are on the crystal's structure and ground state.", "The crystal's relaxation began in space group R3m with 20 atoms in the primitive cell, and didn't keep that symmetry.", "The magnetic order is undecided, since the lowest states are too close to rank with confidence.", "With an open 4f shell on Yb, the crystal may really have a gap: in our tests r²SCAN left none in NaYbS₂, to which HSE06 gave 2.2 eV."]}, "run_times": {"this_property": ["r²SCAN single point with band energies, 6 runs (20 atoms, 288 k-points, spin-polarised): from 77 s (bands at 78 k-points) to 4.4 min (bands at 320 k-points) on 16 vCPUs (Intel Xeon), summing to 18 min.", "BoltzTraP2, band interpolation and Boltzmann transport, 3 runs (20 atoms, 9 bands): from 3 s (78 irreducible k-points) to 4 s (554 irreducible k-points) on 4 vCPUs (Intel Xeon), summing to 10 s.", "Together these used 4.9 vCPU-hours."]}}